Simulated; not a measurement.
{"formula": "BiMgVO5", "space_group": "P2_1/c", "property": "point defect", "of": {"defect": "Sn on Bi's site"}, "method": {"name": "DD-RSH-CAM supercell at one k-point, with the atoms held where r²SCAN left them after a search in PBEsol, and corrected for its size", "program": "VASP 6.6.1, with our DFT code for the band gap and the permittivities, and pydefect 0.10.1 for the correction", "known_error": "Seventeen donors' levels were 0.19 eV from measured ones on average, but the six deeper than 0.1 eV were 0.4 off and the worst 1.7."}, "notes": ["Charges from +1 to −1 were calculated, in a supercell of 96 atoms whose images lie 10.4 Å apart. There, at one mean-value k-point, away from Γ, VASP relaxed nine defect structures with PBEsol, and then, with r²SCAN, the best at each charge that the defect held. A relaxation stops, often at its first step in the second functional, once it is predicted to gain under 4 meV more in the first or 8 meV in the second, and that gain is counted. One that runs out of steps may have up to 50 meV left. The size correction (after Kumagai and Oba) uses a static permittivity of 9 to 22 by axis.", "Only the nearest neighbours are listed, so longer bonds may be left out.", "The remaining notes are on the crystal's structure and ground state.", "With spin–orbit coupling a gap in r²SCAN is usually too narrow, so it needn't be nearer the real one than the gap without."], "caution": "Some of these results are doubtful; see the notes after them.", "structure": {"cell": {"a": 5.31, "b": 11.605, "c": 7.847, "beta": 113.03}, "sites": [["Bi", "4e", 0.0656, 0.0947, 0.1796], ["Mg", "4e", 0.4491, 0.079, 0.8236], ["V", "4e", 0.1897, 0.6492, 0.9732], ["O", "4e", 0.1493, 0.1729, 0.6311], ["O", "4e", 0.2373, 0.0261, 0.9837], ["O", "4e", 0.2569, 0.5731, 0.1741], ["O", "4e", 0.2958, 0.5699, 0.8261], ["O", "4e", 0.3261, 0.7145, 0.5155]], "relaxed_in": "r²SCAN", "starting_structure": "a calculated one from the Materials Project"}, "values": {"host_band_gap_eV": 5.64, "stable_charges": [1, -1], "further_charges_may_be_stable": true, "transition_levels": [{"charges": "+1/-1", "above_valence_band_eV": 3.17, "below_conduction_band_eV": 2.47}]}, "ground_state": {"method": "r²SCAN", "program": "our DFT code", "energy_above_hull_meV_per_atom": 0, "magnetic_order": "none"}, "notes_on_the_results": {"notes": ["VASP then ran DD-RSH-CAM on three of the defect's structures and on the perfect cell, with the atoms held. Those are the states that were stable in r²SCAN or might become so, and the hybrid hasn't tested any other charge. The valence-band top is the perfect cell's highest level, moved by r²SCAN's step from its k-point to the true top, and the gap of 5.6 eV is DD-RSH-CAM's by our DFT code. These values leave out spin–orbit coupling, which narrows the ground state's gap by 0.11 eV. DD-RSH-CAM's share of exact exchange falls from 100% at short range to 24% at long range, which is the inverse of the crystal's electronic permittivity, and is half way between at 0.4 Å. Where a band edge is made of d levels whose shell isn't full, DD-RSH-CAM's gap can be far too wide: by 1 to 3 eV in the monoxides from MnO to NiO (Liu et al., 2020, J. Phys.: Condens. Matter 32, 015502). In our tests it is 0.7 eV too wide in TiO₂, whose shell is empty, and in LiCoO₂, whose cobalt has no moment, it is 6.5 eV where HSE06 gives 4.2.", "As the Fermi level rises through the gap, the defect's charge goes from +1 to −1. (+1/−1) lies 3.17 eV above the valence-band top and 2.47 eV below the conduction-band bottom. It takes more than one electron at once, but there the charge 0 lies 0.00 eV higher, so near that a negative U isn't shown.", "Counting from the valence-band top, the study from r²SCAN's energies, in HSE06's gap of 4.4 eV, has (+1/−1) at 2.43 eV. That puts (+1/−1) 1.97 eV below HSE06's conduction-band bottom.", "At a charge of −1, it has 5 O at 2.16 to 2.54 Å, where Bi had 5 O at 2.14 to 2.47 Å. At a charge of +1, it has 6 O at 2.03 to 2.45 Å, where Bi had 5 O at 2.14 to 2.47 Å, and one O atom has moved 0.8 Å towards the defect's site.", "At a charge of +1, DD-RSH-CAM leaves a force of 0.9 eV/Å, net of any in the perfect cell, on an atom, so that state might gain up to some tenths of an eV by relaxing.", "The remaining notes are on the crystal's structure and ground state.", "Learned potentials relaxed some other structures of this formula and put them higher, and DFT didn't calculate them, so one may still be lower.", "The ground state's band edges weren't searched for again with spin–orbit coupling, so its gap with that may be too wide.", "Without spin–orbit coupling, a wide gap in r²SCAN of an oxide of Bi is typically within about 10% of the measured edge of absorption."]}, "run_times": {"this_property": ["Our DFT code, r²SCAN DFPT permittivity and Born charges with their ground state (32 atoms, 24 k-points, further k-points of its own for the field's response): 29 s on 16 vCPUs (AMD EPYC).", "Our DFT code, RPA@r²SCAN dielectric matrix at one q-point with its ground state (32 atoms, 2 k-points, 1,857 empty bands, 150 eV screening cutoff): 80 s on 16 vCPUs (AMD EPYC).", "Our DFT code, DD-RSH-CAM single point (32 atoms, 12 k-points): 2.3 min on 16 vCPUs (AMD EPYC).", "Our DFT code, DD-RSH-CAM's screened stand-in single point with band energies (32 atoms, 12 k-points, bands at 5 k-points): 4.0 min on 16 vCPUs (AMD EPYC).", "Our DFT code, r²SCAN single point (32 atoms, 24 k-points): 20 s on 4 vCPUs (AMD EPYC).", "Our DFT code, HSE06 single point with band energies (32 atoms, 12 k-points, bands at 5 k-points): 3.6 min on 16 vCPUs (AMD EPYC).", "Our DFT code, r²SCAN single point with band energies (32 atoms, 48 k-points, bands at 4 k-points): 12 s on 16 vCPUs (AMD EPYC).", "Our DFT code, r²SCAN DFPT Γ-point phonons, permittivity and Born charges with their ground state (32 atoms, 24 k-points, further k-points of its own for the field's response): 99 s on 16 vCPUs (AMD EPYC).", "pydefect, finite-size charge corrections, 10 runs: 2 to 7 s each on 4 vCPUs (Intel Xeon), summing to 27 s.", "Its runs, timed or not, include those on the perfect crystal, and the semilocal search for the defect's structures."]}}